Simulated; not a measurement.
{"material": "amorphous In₁₈Ag₁₄Te₆₈", "nominal_atomic_percent": {"Ag": 14.0, "In": 18.0, "Te": 68.0}, "how_its_cells_were_made": "The learned potential PET-MAD-S 1.6 cooled 6 melts of about 100 atoms (starting temperature 1000 K) at 7.6 to 8.2 K/ps, under 1 GPa and with its pressure corrected to DFT's, to 45% of their starting temperature, and then to 300 K in a few ps. VASP, in r²SCAN+rVV10 without spin, then relaxed each glass's atoms and volume at 0 K. The melts were cooled under a load, which was chosen to bring six trial glasses near their measured densities. So fast a quench leaves more disorder than a real glass has, and the composition may really crystallise or unmix.", "cell": "Number 2 of 6. One cell's values scatter about the glass's.", "atoms_in_the_cell": {"Ag": 14, "In": 18, "Te": 68}, "structure": {"method": "A learned potential's quench, last relaxed in r²SCAN+rVV10 by our DFT code.", "cubic_cell_side_angstrom": 14.837, "positions_angstrom": {"Ag": [[4.11, 2.69, 3.75], [6.96, 3.98, 14.21], [6.21, 8.07, 7.68], [3.8, 8.18, 14.56], [9.85, 9.2, 3.78], [10.03, 12.08, 14.4], [3.74, 4.26, 6.19], [0.23, 4.34, 1.45], [12.27, 10.4, 2.94], [1.37, 3.3, 4.86], [1.73, 6.21, 4.92], [3.46, 7.62, 2.41], [12.38, 2.3, 6.24], [12.9, 6.37, 7.17]], "In": [[1.39, 10.85, 2.24], [2.36, 5.14, 11.86], [7.05, 2.29, 7.69], [8.39, 2.19, 1.74], [3.97, 11.13, 10.64], [1.25, 2.3, 13.24], [7.86, 8.15, 13.92], [4.85, 12.02, 6.52], [8.93, 11.86, 6.82], [7.13, 6.39, 3.16], [13.21, 13.07, 12.08], [9.77, 6.76, 10.0], [10.06, 14.47, 3.06], [10.61, 2.21, 9.31], [8.61, 0.13, 12.34], [0.04, 3.17, 9.19], [3.09, 14.41, 3.76], [10.9, 5.76, 1.21]], "Te": [[1.59, 8.84, 11.35], [12.31, 8.33, 0.63], [3.64, 12.46, 1.85], [0.2, 11.67, 8.76], [2.39, 2.54, 10.65], [6.89, 13.42, 8.0], [5.39, 2.14, 12.87], [7.04, 11.17, 13.63], [5.67, 0.61, 4.56], [13.88, 14.1, 3.8], [2.27, 13.25, 13.57], [0.06, 4.84, 13.51], [5.44, 6.37, 5.48], [7.51, 9.73, 9.84], [11.01, 10.74, 8.56], [4.08, 9.86, 8.16], [6.12, 11.12, 4.21], [2.4, 13.31, 6.24], [9.89, 6.38, 3.75], [1.26, 8.47, 0.82], [12.83, 8.53, 12.68], [3.52, 2.39, 0.08], [13.42, 8.82, 4.87], [8.04, 2.25, 10.42], [3.21, 8.55, 5.0], [6.31, 3.92, 2.1], [11.67, 5.41, 11.56], [0.89, 1.14, 2.89], [1.08, 10.49, 5.07], [14.4, 8.98, 9.48], [12.43, 3.42, 1.48], [2.43, 13.46, 10.73], [10.01, 1.81, 14.18], [10.64, 2.45, 3.68], [6.07, 14.32, 13.38], [10.35, 12.82, 11.74], [14.71, 14.79, 13.94], [14.51, 10.76, 13.21], [9.16, 5.56, 13.83], [10.67, 8.05, 7.6], [7.95, 4.85, 6.77], [5.82, 7.55, 11.79], [10.95, 0.01, 7.53], [2.63, 4.7, 2.68], [0.15, 1.67, 6.85], [7.82, 9.49, 5.72], [4.58, 5.68, 13.54], [13.78, 5.77, 9.77], [13.77, 12.28, 1.62], [8.8, 0.85, 5.88], [9.82, 9.7, 0.9], [10.71, 4.36, 7.48], [4.27, 10.7, 13.47], [11.33, 14.41, 0.48], [4.38, 1.76, 7.14], [13.64, 14.35, 9.64], [10.51, 12.12, 4.45], [1.62, 5.5, 7.67], [3.06, 6.78, 9.66], [6.16, 8.42, 1.48], [9.66, 9.17, 11.58], [6.84, 12.31, 10.78], [7.02, 6.03, 9.51], [7.33, 14.45, 2.17], [12.8, 1.91, 10.99], [14.22, 6.74, 3.18], [13.69, 4.74, 5.11], [13.03, 11.58, 6.75]]}}, "density": {"method": "The volume that VASP's r²SCAN+rVV10 gave after the learned potential's quench.", "known_error": "It was about 4% under the measured density in 32 chalcogenide glasses and films.", "g_per_cm3": 6.23}, "thermal_conductivity": {"method": "Calculated by the harmonic theory of Allen and Feldman, in r²SCAN+rVV10 without spin, by our plane-wave PAW DFT code. That relaxed the cell's atoms again at its volume, to 0.003 eV/Å, and found its force constants by perturbation theory, at 420 eV and Γ. They were interpolated to 4×4×4 wavevectors. The long-ranged forces of the Born charges are left out in this cell, and the levels there are smeared by 0.05 eV. A mode's diffusivity sums its couplings to the others by the heat flux, and we gave that sum's delta function a Gaussian's standard deviation of 0.28 meV, which is four spacings of the lower half of the modes. The modes have Bose–Einstein statistics, and the structure is frozen at every temperature. Anharmonicity, the long free paths of sound waves, any electrons' heat and a film's interfaces are left out.", "known_error": "It usually reads low, and it failed its check on changes. For about 35 chalcogenide glasses and films at room temperature, it gave a median of about 0.75 of the measured value, and 0.6 to 1.15 for eight in ten. Most bulk selenides read about 0.7, as did Ge₂Sb₂Te₅, the best-measured film, while one laboratory's films and two Te-rich glasses mostly read high. It followed the changes among bulk Ge–Ga–Se glasses, but among like tellurides it did worse than assuming none. Other temperatures are unchecked, and many such glasses soften or crystallise below 600 K.", "at_300_k_w_per_m_k": 0.148, "along_x_y_and_z_at_300_k_w_per_m_k": [0.158, 0.142, 0.143], "by_temperature_w_per_m_k": {"100 K": 0.139, "150 K": 0.144, "200 K": 0.146, "250 K": 0.147, "300 K": 0.148, "400 K": 0.148, "500 K": 0.148, "600 K": 0.149}, "notes_on_the_results": {"cautions": ["Its response to a field was very uneven, or off by over 10% by the program's estimate, so it was run again without the field."]}}, "run_times": ["r²SCAN+rVV10 relaxation, perturbation theory with a field and Allen–Feldman sums in our DFT code (100 atoms): 4,599 s on 16 vCPUs (AMD EPYC).", "r²SCAN+rVV10 relaxation, perturbation theory and Allen–Feldman sums in our DFT code (100 atoms): 3,950 s on 16 vCPUs (AMD EPYC)."]}